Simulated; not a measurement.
{"formula": "SnP3", "space_group": "R-3m", "property": "Seebeck coefficient against doping and temperature", "of": {"carriers": "holes"}, "method": {"name": "Boltzmann equation at a constant relaxation time, on r²SCAN's bands with spin–orbit coupling", "program": "The DFT code and BoltzTraP2 26.3.1", "known_error": "In our tests on six undoped semimetals at 300 K, it had the wrong sign in four, and missed the measured coefficients by 9 to 177 μV/K. In later tests with the DFT code on ScAs and WSi₂, whose bands overlap by over 1 eV, it had the right signs, and missed their small coefficients by up to 7 μV/K. Our only test on a doped crystal whose bands overlap by over 0.1 eV in r²SCAN was Cu₃SbSe₄, which is really a semiconductor, and there it missed measured coefficients by up to 340 μV/K."}, "notes": ["Each mass is that of one parabolic band with as many holes and the same conductivity or Seebeck coefficient. Those are of the holes alone, and count the undoped crystal's own among them.", "The values without an axis are for grains of all orientations side by side.", "While one sign of carrier conducts, the coefficient depends on how the relaxation time changes with energy, and not on its length. The second set of values has scattering in proportion to the density of states, which in doped crystals missed measurements by more, nearly always falling short, and sometimes had the wrong sign. Among undoped semimetals it had the measured sign in CoSi, NbP, NbAs, TaAs and ScAs, but on r²SCAN's bands not in Fe₂VAl.", "Doping only moves the Fermi level in the static crystal's bands, which is crude at 10²¹ per cm³. Phonon drag and polarons are left out, and whether the crystal can be so doped or so heated isn't calculated."], "caution": "Some of these results are doubtful; see the notes after them.", "structure": {"cell": {"a": 7.401, "c": 10.769}, "sites": [["Sn", "6c", 0, 0, 0.2456], ["P", "18h", 0.1532, 0.8468, 0.5481]], "relaxed_in": "r²SCAN", "starting_structure": "a measured one from the Crystallography Open Database"}, "values": {"net_doping_per_cm3": [1e+18, 1e+19, 1e+20, 1e+21], "seebeck_coefficient_microvolt_per_K": {"300 K": [3, 3, 3, 2], "600 K": [6, 6, 6, 4], "900 K": [9, 9, 9, 6]}, "seebeck_coefficient_with_scattering_by_density_of_states_microvolt_per_K": {"300 K": [7, 7, 6, 5], "600 K": [12, 12, 12, 10], "900 K": [14, 14, 14, 13]}, "seebeck_coefficient_by_axis_microvolt_per_K": {"a": {"300 K": [5, 5, 5, 3], "600 K": [9, 9, 9, 7], "900 K": [12, 12, 12, 10]}, "c": {"300 K": [1, 1, 1, 1], "600 K": [3, 3, 3, 2], "900 K": [5, 5, 5, 3]}}, "conductivity_over_relaxation_time_1e18_per_ohm_m_s": {"300 K": [280, 280, 280, 290], "600 K": [270, 280, 280, 290], "900 K": [270, 270, 270, 280]}, "conductivity_over_relaxation_time_by_axis_1e18_per_ohm_m_s": {"a": {"300 K": [210, 210, 210, 220], "600 K": [210, 210, 210, 220], "900 K": [210, 210, 210, 220]}, "c": {"300 K": [410, 410, 410, 420], "600 K": [410, 410, 410, 420], "900 K": [410, 410, 410, 410]}}, "undoped_seebeck_coefficient_microvolt_per_K": {"300 K": 3, "600 K": 6, "900 K": 9}, "undoped_seebeck_coefficient_with_scattering_by_density_of_states_microvolt_per_K": {"300 K": 7, "600 K": 12, "900 K": 14}, "undoped_seebeck_coefficient_by_axis_microvolt_per_K": {"a": {"300 K": 5, "600 K": 9, "900 K": 12}, "c": {"300 K": 1, "600 K": 3, "900 K": 5}}, "undoped_conductivity_over_relaxation_time_1e18_per_ohm_m_s": {"300 K": 280, "600 K": 270, "900 K": 270}, "undoped_conductivity_over_relaxation_time_by_axis_1e18_per_ohm_m_s": {"a": {"300 K": 210, "600 K": 210, "900 K": 210}, "c": {"300 K": 410, "600 K": 410, "900 K": 410}}, "undoped_carriers_of_each_sign_per_cm3": {"300 K": 2.7e+21, "600 K": 2.7e+21, "900 K": 2.7e+21}, "fermi_level_below_the_valence_band_top_eV": {"300 K": [0.65, 0.65, 0.66, 0.76], "600 K": [0.66, 0.66, 0.66, 0.76], "900 K": [0.66, 0.66, 0.67, 0.76]}, "conductivity_mass_in_electron_masses": {"300 K": [0.67, 0.67, 0.68, 0.72], "600 K": [0.68, 0.68, 0.68, 0.72], "900 K": [0.69, 0.69, 0.69, 0.73]}, "seebeck_mass_in_electron_masses": {"300 K": [0.85, 0.85, 0.84, 0.72], "600 K": [0.86, 0.86, 0.85, 0.72], "900 K": [0.85, 0.85, 0.83, 0.72]}, "highest_power_factor_over_relaxation_time_1e10_W_per_m_K2_s": {"300 K": 0.26, "600 K": 1.1, "900 K": 2.1}, "doping_at_that_power_factor_per_cm3": {"300 K": 1e+17, "600 K": 1e+17, "900 K": 1e+17}, "seebeck_coefficient_at_that_power_factor_microvolt_per_K": {"300 K": 3, "600 K": 6, "900 K": 9}, "overlap_of_these_bands_eV": 2.5}, "ground_state": {"method": "r²SCAN", "program": "dft", "energy_above_hull_meV_per_atom": 4, "magnetic_order": "none"}, "notes_on_the_results": {"notes": ["The undoped crystal's own electrons and holes change the coefficient by 10 μV/K or more up to 10²¹ per cm³ at 300 K, up to 10²¹ at 600 K and up to 10²¹ at 900 K, and the second set's often at heavier doping and lower temperature too. Those values hang on the overlap, and on giving electrons and holes the same relaxation time. r²SCAN can close a real gap. HSE06 gives these bands no gap.", "The bands have an overlap of 2.50 eV, against an overlap of 2.59 eV without spin–orbit coupling. A narrow gap or an overlap can change much with the method, and these results with it.", "Within 0.3 eV of their top, the valence bands have maxima at a point near k = (0.1, 0.81, 0.5) (6 valleys). Here k is in the reciprocal axes of the conventional cell. Valleys with a barrier of under 15 meV between them count as one.", "BoltzTraP2 interpolated the bands from 736 k-points that symmetry leaves distinct, and misses further points in and around the overlap by about 5 meV.", "If the real crystal has a gap, even HSE06 may leave it too narrow or closed, since the structure was relaxed without one, which can move the bonds that set it.", "The undoped values hang on the overlap, and the coefficient above all on the assumption that electrons and holes have the same relaxation time.", "The highest power factor is sought among the dopings of 10¹⁷ to 10²¹ per cm³ that give the coefficient the carriers' own sign, and leave the Fermi level within 0.5 eV of the overlap. At 300, 600 and 900 K it is still rising at one of those limits. At 300, 600 and 900 K its coefficient is under 100 μV/K in size, so the carriers' own conduction of heat would leave a poor thermoelectric."]}, "run_times": {"this_property": ["r²SCAN+SOC single point with band energies, 4 runs (8 atoms, 400 k-points): from 11 s (bands at 35 k-points) to 39 s (bands at 267 k-points) on 16 vCPUs (AMD EPYC), summing to 1.9 min.", "BoltzTraP2, band interpolation and Boltzmann transport (8 atoms, 14 bands, 736 irreducible k-points): 22 s on 4 vCPUs (Intel Xeon).", "BoltzTraP2, band interpolation and search for valleys (8 atoms, 14 bands, 736 irreducible k-points): 16 s on 4 vCPUs (Intel Xeon).", "Together these used 32 vCPU-minutes."]}}